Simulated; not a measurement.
{"formula": "Cs2SnBr6", "space_group": "Fm-3m", "property": "an insulator's quasiparticle gap, as photoemission measures it", "method": {"name": "G₀W₀, starting from the crystal as relaxed in r²SCAN+rVV10", "program": "dft", "settings": {"start": "HSE06"}, "as_run": ["G₀W₀ from HSE06, by the DFT code, on the structure that r²SCAN+rVV10 relaxed in the DFT code, with the screening's full dependence on frequency and without spin–orbit coupling or phonons."], "by_quantity": ["band gap, least direct gap: G₀W₀ from HSE06"], "in_general": "One step of many-body perturbation theory corrects a starting functional's band edges for screened exchange and correlation. Excitons, phonons and spin–orbit coupling, which usually lower absorption edges, are left out. Started from r²SCAN it averaged 0.1 eV above 24 simple solids' measured gaps, and started from HSE06 0.3, scattering by 0.2. From r²SCAN, shallow filled d levels left gaps too narrow, by 1.4 eV in CuCl and 0.5 in ZnO, probably partly because our basis is incomplete. The DFT code calculates the quasiparticle levels. Our own scripts extrapolate them in plane waves and k-points, interpolate the corrections onto the crystal's denser bands, and for heavy atoms may estimate spin–orbit coupling from its effect in r²SCAN."}, "notes": ["G₀W₀ from HSE06, by the DFT code, on the structure that r²SCAN+rVV10 relaxed in the DFT code, with the screening's full dependence on frequency and without spin–orbit coupling or phonons."], "caution": "Some of these results are doubtful; see the notes after them.", "values": {"band_gap_by_G₀W₀_from_HSE06_in_eV": 3.8, "least_direct_gap_by_G₀W₀_from_HSE06_in_eV": 3.82, "excess_of_the_least_direct_gap_over_the_band_gap_by_G₀W₀_from_HSE06_in_eV": 0.03}, "structure": {"cell": {"a": 10.778}, "sites": [["Cs", "8c", 0.25, 0.25, 0.25], ["Sn", "4a", 0, 0, 0], ["Br", "24e", 0.2434, 0, 0]], "relaxed_in": "r²SCAN+rVV10", "starting_structure": "a calculated one from the Materials Project"}, "notes_on_the_results": {"notes": ["Band gap by G₀W₀: 3.80 eV, indirect, from a point near k = (0.33, 0, 0) to Γ. At their nearest, the two edges' k-points lie 0.19 Å⁻¹ apart. The least direct gap is 3.82 eV, at Γ. Other k-points, in another valley or along a flat band, lie so near an edge in energy that whether the gap is direct is too close to tell. Taken at face value, the valence band is 0.05 eV lower at X than at a point near k = (0.33, 0, 0). Here k is in the reciprocal axes of the conventional cell.", "In HSE06, G₀W₀'s two edge states lie 2.35 eV apart. With bare exact exchange in place of HSE06's exchange and correlation they would lie 8.5 eV apart, so screening takes back 4.8 eV. The quasiparticles' weights Z are 0.80 at the top and 0.83 at the bottom.", "Convergence: 16 k-points, with the screening and the empty bands cut off at 100 eV, give an unconverged 3.68 eV. Extrapolating the mesh, from 8 and 16 points, changes that by +0.01 eV. Extrapolating the basis, by runs with harder PAW files and cutoffs of up to 260 eV on a coarser mesh, from r²SCAN, and by a remainder that is fitted to higher cutoffs in small cells, changes it by +0.10 eV. An edge lies between the mesh's points, where the correction is interpolated. The numerical error is about ±0.06 eV, mostly from the basis.", "Spin–orbit coupling narrows r²SCAN's gap by 0.09 eV."], "on_the_method": {"caveats": ["An edge lies between the mesh's points, where the correction is interpolated. The numerical error is about ±0.06 eV, mostly from the basis."], "uncertainty_of_the_calculation": {"band gap": "0.06 eV"}}}, "run_times": {"this_calculation": ["G₀W₀@HSE06 quasiparticle energies with their ground state, 2 runs (9 atoms, 748 bands, 100 eV screening cutoff): 61 s (2×2×2 k-mesh) and 70 s (16 k-points) on 4 vCPUs (AMD EPYC).", "G₀W₀@r²SCAN quasiparticle energies with their ground state, 3 runs (9 atoms, 1 k-point): from 10 s (748 bands, 100 eV screening cutoff) to 53 s (1,577 bands, 165 eV screening cutoff) on 4 vCPUs (AMD EPYC), summing to 97 s.", "G₀W₀@r²SCAN quasiparticle energies with their ground state (9 atoms, 1 k-point, 3,050 bands, 260 eV screening cutoff): 41 s on 16 vCPUs (Intel Xeon).", "r²SCAN+rVV10 single point with band energies (9 atoms, 3×3×3 k-mesh, bands at 1 k-point): 5 s on 4 vCPUs (AMD EPYC).", "r²SCAN single point, 2 runs (9 atoms): 5 s (5×5×5 k-mesh) and 6 s (3×3×3 k-mesh) on 4 vCPUs (AMD EPYC).", "r²SCAN single point with band energies, 2 runs (9 atoms, 3×3×3 k-mesh): 4 s (bands at 2 k-points) and 7 s (bands at 20 k-points) on 4 vCPUs (AMD EPYC).", "r²SCAN+SOC single point with band energies (9 atoms, 3×3×3 k-mesh, with a search for the band edges over many further k-points): 6 s on 16 vCPUs (AMD EPYC).", "Together these used 30 vCPU-minutes."]}}